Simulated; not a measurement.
{"step": "NH3* + I* → NH2* + HI*", "face": "Al₃Sc(111)", "about": "Part of a network of reactions for the thermal atomic layer deposition of Al3Sc on itself. The slab was cut from the crystal at rev-vdW-DF2's lattice (a = 4.094 Å), and is 7.3 Å thick, with its lowest 50% of atoms held and Al and Sc outermost. In rev-vdW-DF2 it had the lowest surface energy of 9 endings of 5 low-index faces that aren't polar, each in its smallest cell, at chemical potentials midway between those of the film's equilibria with its two neighbouring solids. In rev-vdW-DF2's tests of this slab with Cl, CO and an adatom, a finer k-mesh than the energies' moved an energy of adsorption by up to 0.03 eV (2.3%), a wider cell (where the site was the same) by 0.04 eV (2.8%), and more held layers by 0.11 eV (7.6%), where the percentages are of those energies' mean size.", "method": "Plane-wave PAW DFT in our DFT code. rev-vdW-DF2 made the structures and vibrations, from starts that learned potentials proposed, and r²SCAN+rVV10, optB88-vdW and RPBE are single points on those structures. optB88-vdW is close kin to rev-vdW-DF2, so their agreement shows little, and RPBE has no dispersion, so it binds large fragments too weakly. A star marks what is adsorbed. Each fragment is alone in its cell on a clean face, where a film that grows is crowded and rough. Energies are electronic, with no zero-point energy unless they say so. The slab is Al48Sc16, with its lowest 32 atoms held, in a cell of 1.16 nm² by 25 Å, with a dipole correction. Its k-mesh is 2×2 shifted for structures and 3×3 shifted for energies, which are extrapolated from a Gaussian smearing of 0.2 eV. Each energy had a search for lower electronic states. rev-vdW-DF2's also tested for a magnet, and the other methods have spin only where it found one. Wavenumbers are with the slab held still, so by the reduced mass the stretch of a bond to one of its atoms is too low, by up to about half where that atom is much the lighter. Reactants and products are each at their lowest found, and apart, from runs that aren't among those timed here. Atoms count as bonded within 1.22 times the sum of their covalent radii plus 0.1 Å, and hollows of different stacking aren't told apart.", "search": "The learned potential PET-MAD began 18 scans and 40 guesses with the bonds half made, and refined the lowest, which it also tried at 24 other places. Another learned potential climbed from 32 copies of the lowest tops. DFT tried 2 of the lowest paths, and a lower one may exist. Moves between sites and conformers are taken to be faster than the step. One calculator jumped between all these structures, which is the likely cause of any warning on its trajectory's energy.", "known_errors": ["Against 15 barriers of small molecules on Ru, Rh, Ir and NiAl, derived from measurements (three are those of functionals that match molecular beams, one of them RPBE), the mean absolute error was 0.41 eV (46% of the mean size) in rev-vdW-DF2, 0.50 (55%) in r²SCAN+rVV10, 0.35 (39%) in optB88-vdW and 0.16 (18%) in RPBE. On average rev-vdW-DF2 put the 7 from the gas 0.56 eV (77%) too low, the 5 splittings on the surface 0.29 eV (31%) too low and the 3 recombinations 0.28 eV (22%) too high. In rev-vdW-DF2, 29 differences between them of over 0.2 eV (0.87 on average) were 58% off, and 86% had the right sign. So rev-vdW-DF2 missed our pass mark (0.2 eV and 25%, with differences under 50% off and 85% right in sign). RPBE met it. Trends between faces are barely tested. No measured case had a halogen, a precursor or a large ligand, or was on Mo or a silicide.", "A random 162 steps were searched again on PET-MAD alone, about three times as hard and from another seed. In rev-vdW-DF2 its top was over 0.1 eV lower (about 14% of a typical barrier) in 24, and that much higher in 11. Only 10 of the lower ones were converged saddles that lead to the products, and those were at most 0.5 eV lower.", "As a test of the program alone, VASP made r²SCAN+rVV10 single points on the same structures for 1099 steps of smaller fragments without spin. Its barriers differed from our DFT code's by a mean 0.004 eV (0.6% of their mean size), and by at most 0.03."], "outcome": "The top is a saddle that was converged on DFT's forces, with a negative curvature along its mode. DFT relaxations from its two sides gave the structures before and after it. Those could stop at 0.05 eV/Å, so either may be a shelf and no true minimum.", "top_above_the_reactants_eV": {"rev-vdW-DF2": 1.62, "r²SCAN+rVV10": 1.71, "optB88-vdW": 1.61, "RPBE": 1.74, "range": "0.13 eV, 8% of their mean size (0.10 eV without RPBE)"}, "reaction_energy_eV": {"rev-vdW-DF2": 1.4, "r²SCAN+rVV10": 1.49, "optB88-vdW": 1.36, "RPBE": 1.46, "range": "0.13 eV, 9% of their mean size (0.13 eV without RPBE)", "signs": "agree"}, "rates": {"about": "By transition-state theory, at kT/h over the highest in free energy of the top and the two sides, with no tunnelling, diffusion or count of equivalent paths. Where two fragments meet, a constant is per site, and is to be multiplied by both coverages. The adsorbate's atoms vibrate harmonically on a rigid slab, with imaginary modes and those under 50 cm⁻¹ raised to that, which understates the entropy of what is loosely bound.", "°C": [200, 300, 400], "forward": {"rev-vdW-DF2_zero_point_change_to_the_top_eV": -0.18, "rev-vdW-DF2_prefactor_over_the_top_at_300_°C_per_s": "4.6e+11", "log10_rate_constant_per_s": {"rev-vdW-DF2": [-3.7, -1.0, 0.9], "r²SCAN+rVV10": [-4.7, -1.8, 0.2], "optB88-vdW": [-3.6, -0.9, 0.9], "RPBE": [-4.9, -2.1, 0.0], "range": [1.3, 1.2, 0.9], "range_without_RPBE": [1.1, 0.9, 0.7]}}, "backward": {"rev-vdW-DF2_zero_point_change_to_the_top_eV": -0.01, "rev-vdW-DF2_prefactor_over_the_top_at_300_°C_per_s": "1.6e+12", "log10_rate_constant_per_s": {"rev-vdW-DF2": [10.0, 10.4, 10.6], "r²SCAN+rVV10": [10.0, 10.4, 10.7], "optB88-vdW": [9.8, 10.2, 10.5], "RPBE": [9.5, 9.9, 10.3], "range": [0.5, 0.5, 0.4], "range_without_RPBE": [0.2, 0.2, 0.2]}}}, "in_rev-vdW-DF2": {"apart": {"NH3*": "N to 1 Sc", "I*": "I to 2 Al and 1 Sc", "HI*": "I to 1 Sc", "NH2*": "N to 1 Al and 1 Sc"}, "along_the_path": {"before": {"eV_against_the_top_on_the_structures_mesh": -1.28, "parting_N1–H4_Å": 1.03, "forming_H4–I5_Å": 2.89, "bonded": "N to 1 Al; I to 1 Al and 1 Sc"}, "top": {"eV_against_the_top_on_the_structures_mesh": 0.0, "parting_N1–H4_Å": 1.76, "forming_H4–I5_Å": 1.74, "bonded": "N to 1 Al and 1 Sc; I to 1 Sc"}, "after": {"eV_against_the_top_on_the_structures_mesh": -0.2, "parting_N1–H4_Å": 4.03, "forming_H4–I5_Å": 1.67, "bonded": "N to 1 Al and 1 Sc; I to 1 Sc"}}, "at_the_top": {"bonds_to_the_slab_Å": {"N1–Al(s)": [1.98], "N1–Sc(s)": [2.45], "I5–Sc(s)": [3.11]}, "own_bonds_Å": {"N1–H2": 1.03, "N1–H3": 1.03, "H4–I5": 1.74}, "bader_charge_e": -0.84, "bader_charges_e": {"N1": -1.45, "H2": 0.35, "H3": 0.36, "H4": 0.09, "I5": -0.2}, "work_function_eV": {"clean": 4.43, "with_it": 4.1}, "d_band_centre_of_the_bonded_atoms_when_clean_eV": 1.95, "largest_move_of_a_slab_atom_Å": 0.24, "wavenumbers_cm-1": "257i 25 51 79 173 378 470 568 596 637 835 1347 1469 3312 3412", "structure_Å": "N1 0.00 0.00 1.60; H2 0.19 0.87 2.11; H3 0.26 -0.81 2.18; H4 -1.57 -0.04 2.41; I5 -3.23 -0.07 2.91; Sc(s) 1.79 -0.09 -0.07; Al(s) -1.07 -0.16 -0.06; Sc(s) -3.94 -0.11 -0.12"}}, "run_times": ["a search for a fragment's poses with the learned potential PET-MAD (68 atoms): 129 s on 16 vCPUs (AMD EPYC).", "a search for a step's saddles with the learned potential PET-MAD (69 atoms): 2,018 s on 16 vCPUs (AMD EPYC).", "rev-vdW-DF2 search for a saddle and its ends in our DFT code, with the learned potential PET-MAD choosing the steps, 2 runs (69 atoms): 233 to 310 s each on 16 vCPUs (AMD EPYC).", "rev-vdW-DF2 relaxation of a slab in our DFT code (64 atoms): 17 s on 16 vCPUs (AMD EPYC).", "rev-vdW-DF2 single point on a slab in our DFT code, with a search for lower electronic states, 3 runs (64 to 69 atoms): 14 to 179 s each on 16 vCPUs (AMD EPYC).", "r²SCAN+rVV10 single point on a slab in our DFT code, with a search for lower electronic states, 2 runs (64 to 69 atoms): 59 to 83 s each on 16 vCPUs (AMD EPYC).", "optB88-vdW single point on a slab in our DFT code, with a search for lower electronic states, 2 runs (64 to 69 atoms): 23 to 41 s each on 16 vCPUs (AMD EPYC).", "RPBE single point on a slab in our DFT code, with a search for lower electronic states, 2 runs (64 to 69 atoms): 12 to 19 s each on 16 vCPUs (AMD EPYC).", "searches for saddles and their ends with a learned potential, and not DFT (69 atoms): 27 s on one shared H100.", "rev-vdW-DF2 force constants of an adsorbate by finite differences in our DFT code (69 atoms): 295 s on 16 vCPUs (AMD EPYC)."]}